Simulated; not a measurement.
{"formula": "Pt2PdIn", "space_group": "I-4m2", "property": "relaxed structure and formation energy", "method": {"name": "r²SCAN", "program": "our DFT code", "known_error": "On alloys and other crystals with few anions or none in our tests, it missed measured formation enthalpies by 0.05 eV per atom and volumes by 1.5% on average. Its competing phases and elements may have used any of our builds. Put on one zero, their energies agreed within 0.13 meV per atom in nine of ten, but about one magnetic run in fifty ended in another state."}, "notes": ["A learned potential took the relaxation's first steps, and DFT finished it. No distortion of lower symmetry was looked for, except any that an order of spins or orbitals brings, so the crystal may be unstable against one.", "The values with spin–orbit coupling rest on a further run, with no atom moved. All the others leave it out. In our tests on six compounds, our DFT code and VASP differed by 0.01 eV per atom on average in the coupling's effect on the formation energy.", "The hull is built from a list of measured and predicted phases of these elements, in the same method. Most of those were relaxed by a learned potential and then loosely by DFT, which in a few left the potential's cell as it was.", "In our tests the cohesive energies of 22 transition metals missed by 0.4 eV per atom on average, and a compound carries its elements' errors in proportion.", "The states at the Fermi level are averaged over about 0.1 eV.", "A label such as Pt1 counts that element's sites, in the structure's order.", "The formation energy is relative to fcc Pt, fcc Pd (ferromagnetic in r²SCAN, unlike the real metal; the moments lower that metal by about 10 meV per Pd atom) and tetragonal In."], "values": {"formation_energy_eV_per_atom": -0.414, "energy_above_hull_meV_per_atom": 42, "cohesive_energy_eV_per_atom": 4.88, "band_gap_eV": 0.0, "states_at_fermi_level_per_eV_per_atom": 0.51, "unenhanced_sommerfeld_coefficient_mJ_per_K2_per_mol_of_atoms": 1.21, "density_g_per_cm3": 15.66, "volume_Å3_per_atom": 16.21, "magnetic_order": "none", "formation_energy_with_spin_orbit_eV_per_atom": -0.391, "band_gap_with_spin_orbit_eV": 0.0, "states_at_fermi_level_with_spin_orbit_per_eV_per_atom": 0.58, "dimensions_of_bonding": 3, "is_polar": false, "nearest_neighbours_Å": {"Pt–In": 2.81, "Pt–Pd": 2.81, "Pt–Pt": 2.81}, "neighbours": {"Pt1": "4 Pt at 2.81 Å, 4 In at 2.81 Å and 4 Pd at 2.92 Å [cuboctahedron]", "Pt2": "4 Pt at 2.81 Å, 4 Pd at 2.81 Å and 4 In at 2.92 Å [cuboctahedron]", "Pd": "8 Pt (4 at 2.81 and 4 at 2.92 Å) and 4 In at 2.81 Å [cuboctahedron]", "In": "8 Pt (4 at 2.81 and 4 at 2.92 Å) and 4 Pd at 2.81 Å [cuboctahedron]"}, "lowest_mixture_of_other_formulas": [{"formula": "Pt3In", "space_group": "Pm-3m", "share_of_atoms": 0.667, "formation_energy_eV_per_atom": -0.433, "structure_is_from": "the Materials Project"}, {"formula": "Pd3In", "space_group": "I4/mmm", "share_of_atoms": 0.333, "formation_energy_eV_per_atom": -0.503, "structure_is_from": "the Materials Project"}], "energy_above_that_mixture_meV_per_atom": 42}, "structure": {"cell": {"a": 4.13, "c": 7.603}, "sites": [["Pt", "2a", 0, 0, 0], ["Pt", "2c", 0, 0.5, 0.25], ["Pd", "2b", 0, 0, 0.5], ["In", "2d", 0, 0.5, 0.75]], "relaxed_in": "r²SCAN", "before_relaxation": {"source": "a calculated one from the Alexandria database", "space_group": "I-4m2", "cell": {"a": 4.176, "c": 7.63}, "sites": [["Pt", "2a", 0, 0, 0], ["Pt", "2c", 0, 0.5, 0.25], ["Pd", "2b", 0, 0, 0.5], ["In", "2d", 0, 0.5, 0.75]]}}, "notes_on_the_results": {"notes": ["Another structure of this formula, one from Alexandria in space group P4/mmm, lies 37 meV per atom below the crystal. That structure has a formation energy of −0.451 eV per atom and 16.1 Å³ per atom, and is listed with 4 atoms in its primitive cell. On its own mesh of k-points, that structure's gap is zero in r²SCAN.", "No lower state came from starting with parallel spins."]}, "run_times": {"relaxation_and_ground_state": ["The learned potential PET-MAD, first guess at the structure, which DFT may not use (4 atoms): 11 s on 4 vCPUs (AMD EPYC).", "Our DFT code, r²SCAN single point, 4 runs (4 atoms): from 6 s to 17 s (both of those: 600 k-points, spin-polarised, light settings) on 4 vCPUs, summing to 37 s.", "Our DFT code, r²SCAN relaxation (4 atoms, 600 k-points, 6 steps): 15 s on 4 vCPUs (Intel Xeon).", "Our DFT code, r²SCAN relaxation (4 atoms, 3,456 k-points, 5 steps): 10 s on 16 vCPUs (AMD EPYC).", "Our DFT code, r²SCAN single point with band energies (4 atoms, 800 k-points, bands at 301 k-points): 19 s on 4 vCPUs (Intel Xeon).", "Our DFT code, r²SCAN single point with density of states (4 atoms, 2,000 k-points): 20 s on 4 vCPUs (Intel Xeon).", "Our DFT code, r²SCAN+SOC single point with density of states (4 atoms, 2,000 k-points): 12 s on 16 vCPUs (AMD EPYC).", "Together these used 13 vCPU-minutes."]}}